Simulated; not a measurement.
{"formula": "C14H14MnN2O5S2", "space_group": "C2/c", "property": "effective masses", "method": {"name": "r²SCAN+rVV10 without spin–orbit coupling or phonons, as the bare bands' conductivity masses, averaged over each edge's carriers at 300 K", "program": "The DFT code and BoltzTraP2 26.3.1", "known_error": "We have no test on magnets or on bands as narrow as its holes', whose masses depend strongly on the functional, and whose real carriers often hop as small polarons."}, "notes": ["The layers lie in the ab plane.", "A carrier's mass is the harmonic mean over directions.", "The distance to the next band is the least at one k-point, among the states within 0.1 eV of the edge.", "A density-of-states mass is that of one band with both spins which would hold as many carriers.", "The moments are held in their order, which a real crystal may have lost at 300 K. Another order, even of nearly the same energy, can halve or double a heavy mass.", "Values are capped at 50 mₑ. A heavier mass is only rough, and the interpolation's noise can make it far too light.", "The remaining notes are on the crystal's structure and ground state.", "Without a U, the gap in r²SCAN+rVV10 of a compound with moments on an open d shell can be several times too narrow.", "r²SCAN+rVV10 can choose the wrong magnetic order, or give one to a crystal that really has none."], "caution": "Some of these results are doubtful; see the notes after them.", "values": {"electron_mass_mₑ": 2.5, "electron_masses_by_direction_mₑ": {"at 18° from [101]": 1.6, "along b": 3.1, "at 17° from [10−1]": 4.1}, "electron_mass_within_layers_mₑ": 3.1, "electron_density_of_states_mass_mₑ": 1.6, "effective_density_of_conduction_states_at_300_K_per_cm3": 5e+19, "conduction_bottom_at": "Γ", "distance_to_the_next_conduction_band_of_its_spin_eV": 0.0, "distance_to_the_conduction_bottom_of_the_other_spin_eV": 0.1, "hole_mass_mₑ": "over 50", "hole_masses_by_direction_mₑ": {"at 2° from the normal to the bc plane": "over 50", "along b": "over 50", "at 2° from c": "over 50"}, "hole_mass_within_layers_mₑ": "over 50", "hole_density_of_states_mass_mₑ": 16, "effective_density_of_valence_states_at_300_K_per_cm3": 1.6e+21, "valence_top_at": "Γ", "distance_to_the_next_valence_band_of_its_spin_eV": 0.0, "distance_to_the_valence_top_of_the_other_spin_eV": 1.55}, "structure": {"cell": {"a": 15.68, "b": 6.307, "c": 15.436, "beta": 93.2}, "sites": [["N", "8f", 0.1342, 0.0135, 0.3078], ["H", "8f", 0.0159, 0.4724, 0.2039], ["H", "8f", 0.0323, 0.2094, 0.4733], ["H", "8f", 0.1365, 0.1146, 0.4982], ["H", "8f", 0.1277, 0.305, 0.837], ["H", "8f", 0.1547, 0.3298, 0.2838], ["H", "8f", 0.2086, 0.1482, 0.6321], ["H", "8f", 0.2341, 0.1844, 0.077], ["Mn", "4e", 0, 0.0274, 0.25], ["C", "8f", 0.0557, 0.1322, 0.6066], ["C", "8f", 0.0862, 0.2162, 0.5216], ["C", "8f", 0.1666, 0.8365, 0.3452], ["C", "8f", 0.1813, 0.1902, 0.3162], ["C", "8f", 0.2098, 0.4808, 0.5935], ["C", "8f", 0.2433, 0.1686, 0.8936], ["C", "8f", 0.2417, 0.2986, 0.6358], ["O", "4e", 0, 0.3764, 0.25], ["O", "8f", 0.0277, 0.257, 0.662], ["O", "8f", 0.0582, 0.0654, 0.1181], ["S", "8f", 0.1184, 0.4888, 0.5244]], "relaxed_in": "r²SCAN+rVV10", "starting_structure": "a measured one from the Crystallography Open Database"}, "ground_state": {"method": "r²SCAN+rVV10", "program": "dft", "energy_above_hull_meV_per_atom": 196, "magnetic_order": "ferromagnetic", "kind_of_order_is_decided_in_this_method": false}, "notes_on_the_results": {"notes": ["Holes, whose edge lies at Γ: 290 mₑ at 2° from the normal to the bc plane, 490 along b and 610 at 2° from c, with a harmonic mean of 420. Within the layers the mass runs from 290 mₑ along a to 490 along b, with a harmonic mean of 360. Their density-of-states mass, that of one band with both spins which would hold as many carriers as all their valleys do, is 15.9 mₑ. At the edge's own wavevector, the next band of its spin lies 0.01 eV lower. Among the states within 0.1 eV of the edge, that vertical distance falls to zero. The other spin's edge lies about 1.55 eV lower.", "The gap of these bands, 1.72 eV, is well under HSE06's, 3.33, so their edges may be other states than the real ones, or have other shapes.", "The remaining notes are on the crystal's structure and ground state.", "The magnetic order is undecided, since the lowest states are too close to rank with confidence.", "The gap depends on the order: in r²SCAN+rVV10 and on the same k-points, another state, with opposed spins and no net moment, has a gap that is 0.06 eV wider."]}, "run_times": {"this_property": ["r²SCAN+rVV10 single point with band energies, 6 runs (76 atoms, 48 k-points, spin-polarised): from 46 s (bands at 28 k-points) to 4.0 min (bands at 320 k-points) on 16 vCPUs (AMD EPYC), summing to 14 min.", "BoltzTraP2, band interpolation and Boltzmann transport (76 atoms, 10 bands, 507 irreducible k-points): 9 s on 4 vCPUs (Intel Xeon).", "Together these used 3.7 vCPU-hours."]}}